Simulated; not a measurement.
{"formula": "Sr2.25Ca0.75SiO", "space_group": "Pnma", "property": "random alloy", "of": {"alloy": "(Sr1-xCax)3SiO", "x": 0.25}, "method": {"name": "r²SCAN+rVV10 on a special quasirandom cell of 120 atoms, at 0 K and without the entropy of mixing; the gap is HSE06's without spin–orbit coupling, self-consistent on one k-point, plus what a dense mesh adds in the end members, and with degenerate band edges averaged", "program": "The DFT code, and icet 4.0 for the arrangement", "known_error": "In our tests on 27 semiconductors to which it gave under 1 eV, HSE06 missed the measured gap by 0.2 eV on average; in 15 alloys, mostly of tetrahedral semiconductors, its bowing was 0.2 eV off on average."}, "notes": ["The distances are means over each shared site's 2 nearest atoms.", "Ca is spread evenly over 2 kinds of site, though real atoms may prefer one."], "structure": {"cell": {"a": 6.98, "b": 9.884, "c": 6.997}, "sites": [[{"Sr": 0.75, "Ca": 0.25}, "4c", 0.0044, 0.25, 0.05], [{"Sr": 0.75, "Ca": 0.25}, "8d", 0.2292, 0.0257, 0.7291], ["Si", "4c", 0.4877, 0.25, -0.0027], ["O", "4a", 0, 0, 0]], "relaxed_in": "r²SCAN+rVV10", "starting_structure": "one between the relaxed Sr3SiO and Ca3SiO, both begun in the structure of Sr3SiO, which is a measured one from the Crystallography Open Database"}, "values": {"band_gap_eV": 0.64, "band_gap_with_spin_orbit_eV": 0.64, "gap_type": "direct", "valence_top_at": "Γ", "conduction_bottom_at": "Γ", "bowing_at_this_x_eV": 0.16, "end_members_gaps_in_this_structure_eV": {"Sr3SiO": 0.7, "Ca3SiO": 0.57}, "mixing_energy_meV_per_atom": 15.7, "interaction_parameter_eV_per_shared_site": 0.14, "formation_energy_eV_per_atom": -1.549, "density_g_per_cm3": 3.73, "volume_Å3_per_atom": 24.14, "volume_above_vegards_law_percent": 0.3, "mean_nearest_neighbour_distances_Å": {"Sr–O": 2.53, "Ca–O": 2.4}}, "ground_state": {"method": "r²SCAN+rVV10", "program": "dft", "energy_above_hull_meV_per_atom": 33}, "notes_on_the_results": {"notes": ["Among measured and predicted phases the hull is of Sr2Si (Pnma), CaO (Fm-3m) and Sr3SiO (Pnma), and lies 17 meV per atom below the end members in this structure, from which the mixing energy is taken.", "The structure is the supercell's average, in Sr3SiO's symmetry, and the atoms lie up to 0.21 Å from its sites. A learned potential took the relaxation's first steps, and DFT finished it.", "The formation energy is relative to fcc Sr (ferromagnetic in r²SCAN+rVV10, unlike the real metal; the moments lower that metal by about 8 meV per Sr atom), fcc Ca, diamond Si and O₂ molecules."]}, "run_times": {"this_property": ["r²SCAN+rVV10 single point (20 atoms, 24 k-points, spin-polarised): 26 s on 4 vCPUs (AMD EPYC).", "r²SCAN+rVV10 single point (20 atoms, 72 k-points): 9 s on 16 vCPUs (AMD EPYC).", "r²SCAN+rVV10 relaxation (20 atoms, 36 k-points, 5 steps): 12 s on 16 vCPUs (AMD EPYC).", "r²SCAN+rVV10 single point with band energies, 2 runs (20 atoms, 54 k-points): 6 s (bands at 5 k-points) and 16 s (bands at 74 k-points) on 16 vCPUs (AMD EPYC).", "The learned potential PET-MAD, first guess at the structure, which DFT may not use (20 atoms): 12 s on 4 vCPUs (AMD EPYC).", "r²SCAN+rVV10 single point, 4 runs (20 atoms): from 17 s (36 k-points, light settings) to 45 s (24 k-points, spin-polarised) on 4 vCPUs (Intel Xeon), summing to 2.1 min.", "r²SCAN+rVV10 single point (20 atoms, 36 k-points, spin-polarised, light settings): 13 s on 16 vCPUs (Intel Xeon).", "r²SCAN+rVV10 relaxation, 4 runs: from 15 s (20 atoms, 96 k-points, 2 steps) to 3.6 min (120 atoms, 2×2×2 k-mesh, 5 steps) on 16 vCPUs (Intel Xeon), summing to 4.5 min.", "r²SCAN+rVV10 single point with band energies, 4 runs: from 11 s (20 atoms, 72 k-points, bands at 90 k-points) to 53 s (120 atoms, 1 k-point, bands at 1 k-point) on 16 vCPUs, summing to 90 s.", "r²SCAN+rVV10 single point with band energies, 2 runs (20 atoms, 6 k-points, bands at 1 k-point): 12 to 13 s each on 4 vCPUs (Intel Xeon).", "The learned potential PET-MAD, relaxations of the shaken end members, with the choice of their supercell (120 atoms): 54 s on 4 vCPUs (AMD EPYC).", "HSE06 single point with band energies (20 atoms, 32 k-points, bands at 1 k-point): 41 s on 32 vCPUs (Intel Xeon).", "HSE06 single point with band energies, 3 runs (20 atoms, bands at 1 k-point): from 22 s to 42 s (both of those: 6 k-points) on 16 vCPUs (Intel Xeon), summing to 94 s.", "icet and the learned potential PET-MAD, search for a special quasirandom structure, and its relaxation to start DFT from (120 atoms): 97 s on 4 vCPUs (AMD EPYC).", "r²SCAN+rVV10+SOC single point with band energies, 2 runs (20 atoms, 6 k-points, bands at 1 k-point): 12 to 14 s each on 16 vCPUs (Intel Xeon).", "HSE06 single point with unfolded bands (120 atoms, 1 k-point, bands at 1 k-point): 20 min on 32 vCPUs (Intel Xeon).", "Together these used 14 vCPU-hours.", "Its runs, timed or not, include those on its pure end members."]}}